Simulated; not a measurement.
{"formula": "SrCuScTe3", "space_group": "P2_1/m", "property": "relaxed structure and formation energy", "method": {"name": "r²SCAN+rVV10", "program": "dft"}, "notes": ["The values with spin–orbit coupling rest on a further run, with no atom moved. All the others leave it out.", "The hull is built from a list of measured and predicted phases of these elements, in the same method. Most of those were relaxed by a learned potential and then loosely by DFT, which in a few left the potential's cell as it was.", "In our tests the cohesive energies of 22 transition metals missed by 0.4 eV per atom on average, and a compound carries its elements' errors in proportion.", "A label such as Te1 counts that element's sites, in the structure's order.", "r²SCAN+rVV10 puts Cu's and Ag's filled d levels too high, so such a compound's gap is typically 0.6 to 1.1 eV too narrow, and can close."], "caution": "Some of these results are doubtful; see the notes after them.", "values": {"formation_energy_eV_per_atom": -1.304, "energy_above_hull_meV_per_atom": 0, "cohesive_energy_eV_per_atom": 4.27, "band_gap_eV": 0.36, "gap_is_direct": true, "least_direct_gap_eV": 0.36, "density_g_per_cm3": 5.62, "volume_Å3_per_atom": 28.49, "magnetic_order": "none", "formation_energy_with_spin_orbit_eV_per_atom": -1.295, "band_gap_with_spin_orbit_eV": 0.26, "least_direct_gap_with_spin_orbit_eV": 0.26, "dimensions_of_bonding": 3, "is_polar": false, "nearest_neighbours_Å": {"Cu–Te": 2.65, "Sc–Te": 2.87, "Sr–Te": 3.31}, "neighbours": {"Sr": "7 Te at 3.31 to 3.57 Å and 1 Cu at 3.54 Å", "Cu": "4 Te (1 at 2.65, 2 at 2.67 and 1 at 2.68 Å) and 2 Cu at 2.71 Å [CuTe₄ tetrahedron, angles 103 to 119°]", "Sc": "6 Te at 2.87 to 2.96 Å [ScTe₆ octahedron, angles 86 to 94°]", "Te1": "1 Cu at 2.68 Å, 2 Sc at 2.92 Å and 3 Sr (2 at 3.31 and 1 at 3.57 Å)", "Te2": "3 Sc (2 at 2.93 and 1 at 2.96 Å) and 2 Sr at 3.32 Å", "Te3": "3 Cu (1 at 2.65 and 2 at 2.67 Å), 1 Sc at 2.87 Å and 2 Sr at 3.33 Å"}, "shortest_distances_of_other_pairs_Å": {"Cu–Sc": 3.57}, "lowest_mixture_of_other_formulas": [{"formula": "SrSc2Te4", "space_group": "Pnma", "share_of_atoms": 0.583, "formation_energy_eV_per_atom": -1.62, "structure_is_from": "the Materials Project"}, {"formula": "Cu7Te4", "space_group": "P-3m1", "share_of_atoms": 0.229, "formation_energy_eV_per_atom": -0.071, "structure_is_from": "OQMD"}, {"formula": "SrTe", "space_group": "Fm-3m", "share_of_atoms": 0.167, "formation_energy_eV_per_atom": -2.04, "structure_is_from": "the Materials Project"}, {"formula": "Cu", "share_of_atoms": 0.021}], "energy_above_that_mixture_meV_per_atom": -3}, "structure": {"cell": {"a": 8.759, "b": 4.228, "c": 9.541, "beta": 104.68}, "sites": [["Sr", "2e", 0.1926, 0.25, 0.2509], ["Cu", "2e", 0.0727, 0.25, 0.578], ["Sc", "2e", 0.675, 0.25, 0.1607], ["Te", "2e", 0.104, 0.25, 0.8647], ["Te", "2e", 0.5575, 0.25, 0.8408], ["Te", "2e", 0.7626, 0.25, 0.472]], "relaxed_in": "r²SCAN+rVV10", "before_relaxation": {"source": "a calculated one from the Open Quantum Materials Database", "space_group": "P2_1/m", "cell": {"a": 8.241, "b": 4.211, "c": 10.321, "beta": 106.7}, "sites": [["Sr", "2e", 0.2452, 0.25, 0.2956], ["Cu", "2e", 0.0756, 0.25, 0.5894], ["Sc", "2e", 0.6927, 0.25, 0.163], ["Te", "2e", 0.0673, 0.25, 0.8442], ["Te", "2e", 0.5658, 0.25, 0.863], ["Te", "2e", 0.7413, 0.25, 0.4516]]}}, "notes_on_the_results": {"notes": ["DFT reaches this structure both by itself and after a learned potential has taken the relaxation's first steps. No distortion of lower symmetry was looked for, except any that an order of spins or orbitals brings, so the crystal may be unstable against one.", "With a gap as narrow as this crystal's, r²SCAN+rVV10 can put the wrong valley lowest, as it does in Ge.", "The crystal's relaxation moved far from the starting structure.", "Through its 7 Te, Sr shares faces with 2 Sr, edges with 2 Sr, 3 Cu and 4 Sc, and corners with 3 Cu and 6 Sc. Through its 4 Te, Cu shares edges with 3 Sr, 2 Cu and 2 Sc, and corners with 3 Sr, 2 Cu (Cu–Te–Cu 105°) and 1 Sc. Through its 6 Te, Sc shares edges with 4 Sr, 2 Cu and 4 Sc, and corners with 6 Sr and 1 Cu.", "The formation energy is relative to fcc Sr (ferromagnetic in r²SCAN+rVV10, unlike the real metal; the moments lower that metal by about 8 meV per Sr atom), fcc Cu, hcp Sc (ferromagnetic in r²SCAN+rVV10, unlike the real metal; the moments lower that metal by about 40 meV per Sc atom) and trigonal Te.", "Another structure of this formula, one from our own calculations in space group Cmcm, lies 4 meV per atom below the crystal, which counts as a tie, and its volume is about 3% smaller.", "No moments survive from a start with parallel spins.", "The band gap is direct, at Γ.", "Spin–orbit coupling changes the gap by at most a third, and on average narrows the direct gaps by under a third of the least one, so the bands are taken not to be inverted by it."], "on_the_method": {"known_error": "On compounds with a large volume per atom in our tests, it missed measured formation enthalpies by 0.06 eV per atom and volumes by 1.7% on average. Its competing phases and elements may have used any of our builds. Put on one zero, their energies agreed within 0.13 meV per atom in nine of ten, but about one magnetic run in fifty ended in another state."}}, "run_times": {"relaxation_and_ground_state": ["The learned potential PET-MAD, first guess at the structure, which DFT may not use (12 atoms): 15 s on 4 vCPUs (AMD EPYC).", "r²SCAN+rVV10 single point, 5 runs (12 atoms): from 11 s (36 k-points, light settings) to 20 s (30 k-points, spin-polarised) on 4 vCPUs (AMD EPYC), summing to 78 s.", "r²SCAN+rVV10 single point, 3 runs (12 atoms): from 10 s (144 k-points) to 15 s (120 k-points) on 16 vCPUs (AMD EPYC), summing to 37 s.", "r²SCAN+rVV10 relaxation, 3 runs (12 atoms): from 7 s (30 k-points, 2 steps) to 14 s (30 k-points, 8 steps) on 16 vCPUs (AMD EPYC), summing to 31 s.", "r²SCAN+rVV10 single point with band energies (12 atoms, 72 k-points, bands at 136 k-points): 17 s on 16 vCPUs (AMD EPYC).", "r²SCAN+rVV10 single point with band energies (12 atoms, 72 k-points, bands at 5 k-points): 20 s on 4 vCPUs (AMD EPYC).", "r²SCAN+rVV10+SOC single point with band energies, 2 runs (12 atoms, 36 k-points): 18 s (bands at 11 k-points) and 22 s (with a search for the band edges over many further k-points) on 16 vCPUs (AMD EPYC).", "Together these used 41 vCPU-minutes."]}}